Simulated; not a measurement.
{"formula": "RbNiPu2S4", "space_group": "Cmcm", "property": "orbital make-up of the electronic states", "method": {"name": "r²SCAN, with Löwdin's projections of the states", "program": "our DFT code", "known_error": "In our tests on 61 crystals, our DFT code and VASP agreed within 0.05 eV on a centre and 1 point on a share nine times in ten, but another choice of orbitals often changes a share by 10 to 60% of itself, and typically moves a centre by 0.1 eV, or by 0.3 for an early metal's d and 0.7 for a metal's p."}, "notes": ["Our DFT code projects the states on free atoms' orbitals, made orthogonal by Löwdin's method, and our own script averages over energy, so counts and shares are approximate.", "A shell's centre is the mean energy of the middle 80% of its filled states, over all its element's atoms, and its marks are the means around their 10% and 90% points. Its count includes its share of the bonds, so a formally empty shell has one too.", "Energies are from the Fermi level, and states are counted down to −12 eV, or −17 for Rb 4p, Pu 6d and S 3p. A shell may have gaps between its marks, so its centre is a mean and needn't be a level. Weight in a distant band can pull a mark far out, and the centre too.", "In reality the 5f states of Pu are much changed by spin–orbit coupling and by correlation, which are left out, so their figures are only a rough guide.", "Densities of states are of both spins, and are converged to about 5%, except beside narrow peaks and in dips. Those at the Fermi level are averaged over about 0.1 eV, so beside a steep edge they take in its tail.", "The empty d shell of Rb isn't projected on, though those of Ca, Sr and Ba are. So the other atoms' figures take in part of that weight, and can read up to about a fifth higher than they would beside one of those three.", "The rest of the states lies in shells that aren't named, such as most elements' outer s, or in no orbital, as between the atoms. Most metals' empty p shells aren't projected on, so their neighbours' counts and shares take in part of that weight.", "The d shell of Pu is wide enough to take in part of the neighbours' states, so its weight in the filled states and at the Fermi level can be too high.", "These states are calculated without spin–orbit coupling, which would split Rb 4p.", "The remaining notes are on the crystal's structure and ground state.", "A partly filled 5f shell has several states in r²SCAN, and a calculation can end in one that is up to 0.1 eV per atom above the lowest, with another gap and another ranking of the magnetic orders. In our tests, r²SCAN's volumes for metals with moments on plutonium ran from 6% too small to 10% too large.", "The ground state's moments on plutonium are the spins alone, without the orbital moments that spin–orbit coupling brings. The real moments on plutonium, and their order, may be quite different, and in many such metals they vanish.", "DFT can miss strong correlation in the 5f bands of plutonium, so the real states at the Fermi level may be quite different.", "Without a U, r²SCAN can turn an insulating sulfide or selenide with moments into a metal, as r²SCAN did GaV₄S₈ in our tests, though most such metals had no gap in HSE06 either.", "r²SCAN can give a metal moments that are too large, or that the real one lacks, and can choose the wrong order."], "caution": "The crystal's structure or ground state is in some doubt; see the notes after the results.", "structure": {"cell": {"a": 4.022, "b": 14.004, "c": 13.697}, "sites": [["Rb", "4c", 0, 0.1034, 0.25], ["Ni", "4c", 0, 0.836, 0.25], ["Pu", "8f", 0, 0.3658, 0.0583], ["S", "4a", 0, 0, 0], ["S", "4c", 0, 0.4162, 0.25], ["S", "8f", 0, 0.2575, 0.6136]], "relaxed_in": "r²SCAN", "starting_structure": "a calculated one from the Alexandria database"}, "values": {"filled_shells": {"Rb 4p": {"electrons_per_atom": 6.0, "centre_eV": -11.44, "lower_mark_eV": -11.6, "upper_mark_eV": -11.4}, "Ni 3d": {"electrons_per_atom": 8.7, "centre_eV": -1.83, "lower_mark_eV": -4.1, "upper_mark_eV": -0.6}, "Pu 6d": {"electrons_per_atom": 2.1, "centre_eV": null, "lower_mark_eV": null, "upper_mark_eV": -1.5}, "Pu 5f": {"electrons_per_atom": 5.3, "centre_eV": -0.9, "lower_mark_eV": -2.3, "upper_mark_eV": -0.3}, "S 3p": {"electrons_per_atom": 4.6, "centre_eV": -3.63, "lower_mark_eV": -5.0, "upper_mark_eV": -2.0}}, "states_at_the_fermi_level_per_eV_per_atom": 0.34, "mean_states_per_eV_per_atom_in_ranges_from_the_fermi_level": {"−1.5 to 0 eV": 1.3, "−0.3 to 0 eV": 0.53, "0 to 0.3 eV": 0.27, "0 to 1.5 eV": 0.44}, "shares_at_the_fermi_level_percent": {"Ni 3d": 43, "Pu 5f": 37, "S 3p": 10, "Pu 6d": 7, "the rest": 4}, "states_at_the_fermi_level_per_eV_per_atom_of_its_element": {"Ni 3d": 1.15, "Pu 6d": 0.094, "Pu 5f": 0.5, "S 3p": 0.066}}, "ground_state": {"method": "r²SCAN", "program": "our DFT code", "energy_above_hull_meV_per_atom": 0, "magnetic_order": "ferrimagnetic", "kind_of_order_is_decided_in_this_method": false}, "notes_on_the_results": {"notes": ["Part of Pu 6d lies far down, among the s bands, which pull its lower mark down to −13.3 eV, and can pull its centre too, which comes out at −5.23 eV, so neither is given as a value.", "Within 1.5 eV of the Fermi level the density of states, per eV and atom and averaged over about 0.1 eV, is highest (1.80) at −1.25 eV. It stays above half of that from −1.68 to −0.28 eV, which reaches beyond those 1.5 eV. Within 1.5 eV of the Fermi level it is lowest (0.15) at the upper end of that range.", "The remaining notes are on the crystal's structure and ground state.", "The magnetic order is undecided, since the lowest states are too close to rank with confidence."]}, "run_times": {"this_property": ["Our DFT code, r²SCAN single point with density of states (16 atoms, 243 k-points, 1,445-point k-mesh for the density of states, spin-polarised): 6.1 min on 16 vCPUs (Intel Xeon)."]}}